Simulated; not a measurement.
{"material": "amorphous SiO₂/largely crystalline HfO₂ with an oxide layer of 75% Nb and 25% Ta", "family": "dipole layers between amorphous silica and largely crystalline hafnia", "design": {"dopant": "Ta", "codopant": "Nb", "share": 75}, "added_cations_1e14_per_cm2": {"Nb": 5.44, "Ta": 1.81}, "method": "Learned potentials made this structure. NEP89 quenched the two films, and PET-MAD relaxed them, and then, with every mass set to 25 u, melted the middle of the stack at 5000 K, held it at 3200 K for 4.5 ps, cooled it to 1400 K in 9 ps and then to 100 K, and relaxed it. r²SCAN at 500 eV (PAW, Γ point, dipole correction) then relaxed it for up to 12 steps, towards 0.12 eV/Å. Atoms tagged 0 stayed where the potentials put them, and those tagged 2 moved as one body. The undoped stacks' and crystalline oxides' values were calculated beforehand in the DFT code, with the same PAW files. A threshold shift is the vacuum step of a blank, which is the same stack with a layer of HfO₂, less this stack's.", "check_against_measurements": "This method missed its check: for six elements, differences between mean shifts were 0.32 V off, where 0.25 was allowed and predicting no change gives 0.44. That supports a large change's direction, and not its size. The other quantities are unchecked. No measured shift was compared for Nb.", "limits": "There is no silicon channel, gate metal or fixed charge, and the layer was put at the interface by hand. The potentials have no explicit long-range electrostatics. PET-MAD's energies favour large dipoles more than r²SCAN's do, so it probably exaggerates differences between layers. The slab's free faces can set its gap. The melt's height is fixed by an assumed volume for each oxide, which the added thickness mostly repeats.", "note": "This is one small glass. Its step scatters from glass to glass by 0.6 to 1.2 V, depending on the layer, so only the mean of many is a prediction. A state's shares are as the DFT code divides it among the atoms, and another division would give other shares.", "zero_of_the_shifts": "The blank only adds HfO₂ to HfO₂, which should shift nothing, yet its vacuum step lies 0.26 ± 0.05 V from that of the stack with no layer, for an unknown cause. So the zero of these shifts is unsure by about that much, and those from the blank were mostly more negative than the measured ones.", "threshold_shift_of_all_cells_V": {"mean": -0.292, "standard_error": 0.065, "cells": 128, "mean_from_the_stack_with_no_layer": -0.027}, "r2SCAN": {"vacuum_step_hafnia_less_silica_eV": -1.69, "slab_gap_eV": 3.08, "highest_filled_state_shares": {"O": 0.95, "Si": 0.02, "Hf": 0.01, "Nb": 0.01, "Ta": 0.01}, "lowest_empty_state_shares": {"O": 0.33, "Si": 0.0, "Hf": 0.04, "Nb": 0.58, "Ta": 0.04}, "threshold_shift_V": 0.12, "largest_force_left_eV_per_angstrom": 0.098, "dopants": {"Nb": {"effective_coordination_number": 4.84, "oxygen_bond_angstrom": 1.933, "share_of_its_oxygens_on_Si": 0.04, "share_of_its_oxygens_on_Hf": 0.71}, "Ta": {"effective_coordination_number": 5.46, "oxygen_bond_angstrom": 1.973, "share_of_its_oxygens_on_Si": 0.17, "share_of_its_oxygens_on_Hf": 0.75}}, "Si_O_Si_bridges": 45, "oxygens_on_one_Si": 6, "O_O_bonds": 0}, "structure_from_the_learned_potentials": {"cell_angstrom": [10.5, 10.5, 30.0], "elements": "O Si Si O O Si Si O O Si O O O O O O Si Si O O O O O Si O O O O O Si O O Si Si Si O O O O O Si O Si O O Si O Si O O O O O O Si Si Si O Si O Si O O O O O Si Si Si O O O O O O O Hf O O Hf Hf O Hf O Hf O O Hf O O O Hf O O Hf O Hf O O Hf O O O O Hf O O O Hf Hf O O O Hf O Hf O Hf O O O Hf O Hf O Hf O O O Hf O O Hf O O Hf O Hf O O O Hf O O O Nb O O O O O Ta O O O O O Nb O O O O O Nb Nb O Nb Ta O O Nb O", "tags": "0111011010010010000011001111000001011000110100110100011000110100110110001221211212112121121222211112112222122112222121112112211212111221221121221111111111111111111111111111", "positions_angstrom": [[3.617, 1.126, 7.483], [1.011, 0.585, 11.551], [7.591, 0.851, 11.807], [7.944, 0.983, 10.232], [2.63, 7.328, 5.657], [6.901, 5.729, 11.682], [2.702, 2.743, 11.356], [6.095, 4.151, 5.894], [6.234, 2.859, 17.074], [1.507, 3.139, 6.279], [9.418, 0.23, 6.11], [1.879, 7.969, 10.145], [2.141, 4.634, 6.04], [0.182, 6.115, 6.102], [6.077, 3.011, 10.272], [10.441, 2.784, 5.947], [6.279, 2.517, 6.084], [1.749, 6.162, 6.433], [7.219, 9.412, 6.962], [8.988, 1.961, 8.033], [8.971, 8.623, 13.623], [6.239, 1.608, 12.325], [2.459, 2.173, 5.383], [8.832, 9.543, 7.063], [6.404, 4.381, 12.455], [4.248, 8.416, 11.154], [9.007, 7.909, 10.921], [1.989, 8.19, 12.821], [9.32, 8.074, 6.667], [2.61, 7.685, 8.752], [4.846, 8.746, 6.424], [6.202, 2.205, 7.683], [6.778, 5.261, 6.884], [8.157, 8.323, 12.258], [9.443, 6.507, 7.038], [0.075, 0.996, 10.254], [8.744, 1.658, 12.601], [1.699, 2.822, 7.874], [9.465, 6.393, 8.67], [7.808, 2.2, 5.632], [0.855, 4.745, 12.073], [5.719, 6.257, 10.733], [3.26, 8.761, 6.2], [0.145, 5.903, 11.187], [5.09, 1.649, 5.367], [9.194, 1.832, 6.409], [2.941, 1.826, 10.036], [2.631, 8.656, 11.418], [9.324, 9.931, 8.562], [8.182, 5.403, 10.752], [3.969, 6.852, 9.066], [2.619, 8.9, 7.678], [6.53, 4.688, 8.384], [0.241, 10.338, 12.736], [5.689, 3.047, 11.829], [3.077, 2.262, 8.51], [6.088, 8.315, 7.33], [6.265, 6.781, 6.839], [9.378, 6.414, 10.309], [1.705, 1.871, 12.281], [3.602, 1.123, 5.852], [1.807, 4.022, 10.964], [8.343, 5.433, 6.54], [1.749, 6.509, 8.04], [7.366, 9.749, 12.084], [2.015, 5.279, 13.14], [5.746, 3.326, 8.761], [9.252, 0.889, 9.284], [5.051, 7.524, 10.038], [5.972, 8.356, 8.962], [3.092, 10.142, 5.35], [4.138, 3.494, 8.61], [8.992, 7.772, 20.382], [0.276, 7.928, 22.627], [0.324, 9.679, 24.582], [1.618, 6.902, 16.909], [1.69, 9.678, 23.107], [8.319, 3.509, 15.056], [3.894, 2.288, 16.59], [6.939, 2.671, 23.125], [8.08, 9.361, 19.185], [5.528, 0.926, 22.637], [7.698, 4.157, 16.876], [1.36, 9.756, 20.847], [9.531, 4.422, 24.217], [4.266, 1.378, 19.254], [8.383, 9.675, 24.647], [0.637, 4.559, 20.337], [6.729, 7.596, 19.047], [8.05, 4.421, 22.838], [6.299, 0.231, 15.63], [6.939, 6.172, 23.125], [3.126, 9.676, 24.641], [8.385, 6.175, 24.647], [1.69, 2.677, 23.104], [6.83, 9.556, 20.961], [5.35, 7.857, 20.576], [6.928, 6.095, 21.036], [9.163, 4.603, 20.422], [6.942, 9.673, 23.12], [1.374, 3.886, 18.555], [6.607, 0.342, 18.703], [5.569, 2.671, 24.597], [5.524, 4.42, 22.639], [1.689, 6.178, 23.106], [2.805, 7.928, 22.823], [5.958, 5.331, 16.428], [8.054, 7.923, 22.833], [9.529, 7.924, 24.217], [5.592, 4.56, 20.397], [10.351, 6.177, 18.95], [5.525, 7.917, 22.638], [8.384, 2.671, 24.65], [9.531, 0.924, 24.216], [5.57, 6.169, 24.598], [0.558, 7.896, 20.116], [0.274, 4.426, 22.625], [2.868, 10.394, 19.181], [1.84, 9.359, 15.575], [9.061, 0.396, 19.924], [0.326, 2.677, 24.582], [0.284, 0.992, 20.487], [6.35, 2.68, 20.932], [4.272, 4.425, 24.219], [5.568, 9.673, 24.588], [5.377, 0.954, 17.157], [7.614, 8.965, 17.216], [2.808, 0.925, 22.821], [9.745, 8.622, 15.895], [4.272, 7.924, 24.219], [1.474, 6.268, 20.953], [0.576, 2.549, 15.422], [5.701, 0.806, 20.471], [2.803, 4.43, 22.823], [0.325, 6.175, 24.583], [7.947, 9.641, 15.304], [0.278, 0.931, 22.625], [4.274, 0.924, 24.217], [10.328, 5.1, 16.414], [1.225, 2.731, 21.004], [8.056, 0.924, 22.83], [0.53, 8.891, 14.06], [3.127, 2.676, 24.634], [3.127, 6.178, 24.638], [0.463, 6.873, 14.708], [0.347, 3.474, 17.068], [4.336, 4.201, 18.762], [8.312, 6.283, 17.39], [3.41, 7.29, 15.089], [10.077, 8.554, 18.351], [3.761, 10.107, 17.349], [9.539, 2.438, 14.163], [4.687, 7.66, 17.319], [4.279, 9.562, 20.467], [4.39, 6.184, 20.533], [7.234, 7.023, 12.61], [1.282, 0.998, 18.809], [2.918, 8.414, 16.762], [6.68, 7.881, 15.21], [9.108, 0.751, 15.021], [10.344, 3.835, 12.967], [2.226, 8.502, 18.665], [4.095, 3.131, 12.073], [6.443, 7.29, 16.881], [10.223, 7.167, 16.95], [2.9, 4.689, 16.024], [2.134, 6.02, 14.853], [8.349, 6.058, 19.567], [7.013, 4.756, 18.908], [2.302, 10.199, 11.156], [4.439, 3.99, 16.973], [9.189, 3.044, 17.762]]}, "structure_after_r2SCAN": {"cell_angstrom": [10.5, 10.5, 30.0], "elements": "O Si Si O O Si Si O O Si O O O O O O Si Si O O O O O Si O O O O O Si O O Si Si Si O O O O O Si O Si O O Si O Si O O O O O O Si Si Si O Si O Si O O O O O Si Si Si O O O O O O O Hf O O Hf Hf O Hf O Hf O O Hf O O O Hf O O Hf O Hf O O Hf O O O O Hf O O O Hf Hf O O O Hf O Hf O Hf O O O Hf O Hf O Hf O O O Hf O O Hf O O Hf O Hf O O O Hf O O O Nb O O O O O Ta O O O O O Nb O O O O O Nb Nb O Nb Ta O O Nb O", "tags": "0111011010010010000011001111000001011000110100110100011000110100110110001221211212112121121222211112112222122112222121112112211212111221221121221111111111111111111111111111", "positions_angstrom": [[3.617, 1.126, 7.483], [1.084, 0.545, 11.307], [7.788, 0.885, 11.904], [8.078, 0.943, 10.318], [2.63, 7.328, 5.657], [6.96, 5.741, 11.682], [2.764, 2.712, 11.418], [6.095, 4.151, 5.894], [6.797, 3.005, 17.086], [1.507, 3.139, 6.279], [9.418, 0.23, 6.11], [1.941, 7.972, 10.182], [2.141, 4.634, 6.04], [0.182, 6.115, 6.102], [6.072, 2.98, 10.274], [10.441, 2.784, 5.947], [6.279, 2.517, 6.084], [1.749, 6.162, 6.433], [7.219, 9.412, 6.962], [8.988, 1.961, 8.033], [9.292, 8.428, 13.585], [6.415, 1.627, 12.369], [2.459, 2.173, 5.383], [8.832, 9.543, 7.063], [6.419, 4.395, 12.444], [4.344, 8.426, 11.141], [9.039, 7.905, 10.872], [2.213, 8.438, 12.866], [9.32, 8.074, 6.667], [2.61, 7.685, 8.752], [4.846, 8.746, 6.424], [6.202, 2.205, 7.683], [6.778, 5.261, 6.884], [8.339, 8.293, 12.29], [9.443, 6.507, 7.038], [0.211, 1.093, 10.039], [8.929, 1.761, 12.638], [1.699, 2.822, 7.874], [9.465, 6.393, 8.67], [7.808, 2.2, 5.632], [1.054, 4.909, 12.07], [5.788, 6.256, 10.716], [3.26, 8.761, 6.2], [0.244, 5.936, 11.127], [5.09, 1.649, 5.367], [9.194, 1.832, 6.409], [2.951, 1.88, 10.049], [2.748, 8.731, 11.389], [9.324, 9.931, 8.562], [8.262, 5.381, 10.792], [3.969, 6.852, 9.066], [2.619, 8.9, 7.678], [6.53, 4.688, 8.384], [0.211, 10.143, 12.275], [5.764, 3.01, 11.847], [3.077, 2.262, 8.51], [6.088, 8.315, 7.33], [6.265, 6.781, 6.839], [9.426, 6.409, 10.296], [1.655, 1.811, 12.237], [3.602, 1.123, 5.852], [2.034, 4.099, 11.072], [8.343, 5.433, 6.54], [1.749, 6.509, 8.04], [7.636, 9.8, 12.354], [2.121, 5.545, 13.156], [5.746, 3.326, 8.761], [9.295, 0.897, 9.252], [5.08, 7.502, 10.022], [5.972, 8.356, 8.962], [3.092, 10.142, 5.35], [4.138, 3.494, 8.61], [9.633, 7.939, 20.219], [0.943, 8.11, 22.478], [0.992, 9.861, 24.433], [2.188, 7.069, 16.846], [2.358, 9.86, 22.958], [8.866, 3.346, 15.084], [4.491, 2.44, 16.457], [7.607, 2.853, 22.976], [8.713, 9.539, 19.0], [6.196, 1.108, 22.488], [8.246, 4.251, 16.797], [2.015, 9.934, 20.712], [10.198, 4.604, 24.068], [4.911, 1.531, 19.114], [9.051, 9.857, 24.498], [1.292, 4.734, 20.159], [7.372, 7.718, 18.886], [8.718, 4.603, 22.69], [6.946, 0.579, 15.448], [7.607, 6.354, 22.976], [3.794, 9.858, 24.492], [9.052, 6.357, 24.498], [2.358, 2.859, 22.955], [7.505, 9.724, 20.796], [6.016, 8.015, 20.438], [7.592, 6.275, 20.89], [9.818, 4.793, 20.292], [7.61, 9.855, 22.972], [2.047, 4.051, 18.395], [7.271, 0.56, 18.564], [6.237, 2.853, 24.449], [6.191, 4.602, 22.49], [2.357, 6.36, 22.958], [3.473, 8.11, 22.674], [6.534, 5.432, 16.314], [8.721, 8.105, 22.685], [10.197, 8.106, 24.068], [6.239, 4.73, 20.261], [10.974, 6.356, 18.755], [6.192, 8.098, 22.489], [9.051, 2.853, 24.502], [10.199, 1.106, 24.067], [6.238, 6.351, 24.449], [1.204, 8.082, 19.937], [0.941, 4.608, 22.477], [3.523, 10.537, 19.05], [2.239, 9.545, 15.546], [9.731, 0.554, 19.738], [0.994, 2.859, 24.434], [0.938, 1.161, 20.336], [7.007, 2.854, 20.787], [4.94, 4.607, 24.07], [6.236, 9.855, 24.439], [5.979, 1.116, 17.036], [7.986, 9.152, 17.076], [3.475, 1.107, 22.672], [10.07, 8.835, 15.856], [4.94, 8.106, 24.07], [2.102, 6.45, 20.781], [1.101, 2.546, 15.314], [6.361, 0.981, 20.319], [3.471, 4.612, 22.674], [0.993, 6.357, 24.435], [8.325, 9.707, 15.133], [0.946, 1.113, 22.476], [4.941, 1.106, 24.069], [11.19, 5.237, 16.094], [1.863, 2.913, 20.853], [8.724, 1.105, 22.682], [0.715, 9.223, 14.021], [3.794, 2.858, 24.485], [3.794, 6.36, 24.49], [0.849, 7.224, 14.794], [1.053, 3.614, 16.885], [4.944, 4.356, 18.663], [8.95, 6.396, 17.19], [3.81, 7.444, 14.974], [10.649, 8.745, 18.181], [4.404, 10.224, 17.204], [10.067, 2.416, 14.038], [5.18, 7.706, 17.26], [4.944, 9.721, 20.328], [5.054, 6.356, 20.422], [7.328, 7.037, 12.603], [1.955, 1.168, 18.68], [3.408, 8.61, 16.585], [7.011, 8.067, 15.113], [9.958, 0.509, 14.656], [10.603, 3.941, 12.956], [2.782, 8.689, 18.538], [4.171, 2.957, 12.174], [6.912, 7.416, 16.798], [10.744, 7.342, 16.77], [3.438, 4.816, 15.907], [2.483, 6.179, 14.893], [9.014, 6.228, 19.408], [7.646, 4.931, 18.774], [2.455, 10.255, 10.977], [4.988, 4.149, 16.87], [9.896, 3.401, 17.67]]}, "run_times": ["melt and quench of 2 cells with the learned potential PET-MAD, 64 runs (172 atoms): 2,526 to 6,703 s each on 4 vCPUs (AMD EPYC, Intel Xeon).", "r²SCAN relaxation, 128 runs (172 atoms): 105 to 1,336 s each on 16 vCPUs (AMD EPYC, Intel Xeon).", "HSE06 single point, 4 runs (172 atoms): 536 to 884 s each on 16 vCPUs (AMD EPYC)."]}